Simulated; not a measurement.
{"formula": "La2O3", "space_group": "P-3m1", "property": "point defect", "of": {"defect": "Ce on La's site"}, "method": {"name": "HSE06 supercell at one k-point, with the atoms relaxed from where r²SCAN left them after a search in PBEsol, and corrected for its size", "program": "VASP 6.6.1, with our DFT code for the band gap and the permittivities, and pydefect 0.10.1 for the correction", "known_error": "Levels of a 4f shell weren't checked against measurement, but in r²SCAN Eu's lay 1.1 and 2.9 eV nearer the valence band, in two crystals, than an empirical model of spectra puts them; those tests had no relaxation in the hybrid. This method failed a later check on impurities of many sorts, though it would have passed without the cases in Ge. It missed 11 of 52 measured levels, and we allowed at most a fifth. With each missed one put at a band edge, it was off by 17% of the gap on average, and a guess of mid-gap by 24%. That leaves out 54 more, which it hadn't settled or hadn't been run for. Of the 33 in hosts other than Ge it missed 2, and was off by 9%, against that guess's 24%."}, "notes": ["Charges from +1 to −3 were calculated, in a supercell of 60 atoms whose images lie 10.0 Å apart. There, at one mean-value k-point, away from Γ, VASP relaxed 23 defect structures with PBEsol, and then, with r²SCAN, the best at each charge that the defect held. A relaxation stops, often at its first step in the second functional, once it is predicted to gain under 4 meV more in the first or 8 meV in the second, and that gain is counted. One that runs out of steps may have up to 50 meV left. The size correction (after Kumagai and Oba) uses a static permittivity of 26 to 27 by axis.", "VASP then relaxed the perfect cell and four of the defect's structures in HSE06, on the same lattice. The perfect cell's atoms moved by up to 0.01 Å, which gained 0.01 eV, and the defect's structures were given the same moves beforehand. The valence-band top is the perfect cell's highest level, moved by r²SCAN's step from its k-point to the true top. The gap of 5.28 eV is HSE06's by our DFT code on r²SCAN's structure, less the 0.01 eV by which relaxing narrowed it at the cell's k-point.", "Each charge's spin was chosen at a k-point that splits degenerate levels, and in PBEsol unless another came close there, so a higher one may be the true one. Only the nearest neighbours are listed, so longer bonds may be left out.", "The remaining notes are on the crystal's structure and ground state.", "The gap in r²SCAN is typically 20 to 30% too narrow, by our tests."], "caution": "Some of these results are doubtful; see the notes after them.", "values": {"stable_charges": null, "transition_levels": null}, "structure": {"cell": {"a": 3.935, "c": 6.126}, "sites": [["La", "2d", "1/3", "2/3", 0.2461], ["O", "1a", 0, 0, 0], ["O", "2d", "1/3", "2/3", 0.6461]], "relaxed_in": "r²SCAN", "starting_structure": "a calculated one from the Materials Project"}, "ground_state": {"method": "r²SCAN", "program": "our DFT code", "energy_above_hull_meV_per_atom": 0, "magnetic_order": "none"}, "notes_on_the_results": {"notes": ["The defect's levels aren't settled, since at a charge of −1 a run didn't finish or didn't settle. The study goes on without counting those runs of the defect, so none of the numbers below is settled.", "As the Fermi level rises through the gap, the defect's charge goes from +1 to 0, then −1, then −3. (+1/0) lies 2.68 eV above the valence-band top and 2.60 eV below the conduction-band bottom. (0/−1) lies 5.06 eV above the valence-band top and 0.21 eV below the conduction-band bottom. (−1/−3) isn't settled: at a charge of −2, a further hole may well be held like the one before it, but this method can't show by how much. Whatever that state's energy, the charges −1 and −3 cross 5.23 eV above the valence-band top and 0.04 eV below the conduction-band bottom. The charge of −1 may not be stable at all, since the state at a charge of −2 may lie lower.", "Counting from the valence-band top, the study from r²SCAN's energies, in HSE06's gap of 5.29 eV on r²SCAN's structure, has (+1/0) at 3.09 eV.", "At a charge of +1, it has 7 O at 2.27 to 2.43 Å, where La had 7 O at 2.36 to 2.73 Å. At a charge of 0, with one unpaired electron and 97% of the atoms' spin on one Ce, it has 7 O at 2.35 to 2.68 Å, where La had 7 O at 2.36 to 2.73 Å. At a charge of −1, with two unpaired electrons and 72% of the atoms' spin on one Ce, it has 7 O at 2.33 to 2.83 Å, where La had 7 O at 2.36 to 2.73 Å. At a charge of −3, with two unpaired electrons and 73% of the atoms' spin on one Ce, it has 6 O at 2.36 to 2.78 Å, where La had 7 O at 2.36 to 2.73 Å (of which 1 O is now 3.05 Å away).", "The defect's own relaxation in HSE06 gained 0.02 eV at +1, 0.01 eV at 0, 0.21 eV at −1 and 0.12 eV at −3.", "At a charge of 0 the defect can capture a hole from the valence-band top, which frees 2.68 eV. Its luminescence isn't settled, since its levels aren't, so these numbers are only for information. The atoms then move, by 3.5 amu^½ Å in mass-weighted distance, and give 1.27 eV to phonons, so the emission peaks at 1.41 eV. Of that relaxation, 0.39 eV is the correction for the cell's size, mostly for the ions' polarisation beyond it. The motion and its forces are only those within the cell. By the forces that set off that motion, the phonons' mean energy is 55 meV, and so the Huang–Rhys factor is 23. That makes the band 0.62 eV wide at half its height in the cold, and 0.70 eV at 300 K. The two states' parabolas cross 0.39 eV up, which is the classical barrier to capture without light. Any error in HSE06's gap passes into these energies.", "At a charge of −1 and −3 at least one starting structure didn't settle, or rearranged the whole cell, and is left out. Where Ce has a partly filled d or f shell, its levels are less sure, since its starting structures and spins come from semilocal functionals, and a hybrid too can misplace such a shell. Spin–orbit coupling is left out, though it is strong in the f shell of Ce. Much of the conduction-band bottom lies on La, whose 4f levels r²SCAN misplaces, so the defect's levels are less sure than usual.", "No functional gave this defect settled charges or levels, so there are none to compare. The defect wasn't calculated in DD-RSH-CAM.", "Across a series of dopants on La's site in this crystal, r²SCAN and HSE06 mostly agree on the trend of the levels that both give as values. Among 10 dopants, 46 pairs of those levels have the same charges and lie at least 5% of the gap apart in some functional, and both put 45 of these pairs in the same order. That leaves out any level that one of them doesn't settle, on which they may agree less. On whether a dopant can turn positive, negative, both or neither anywhere in the gap, they agree for 9 of the 9 whose stable charges both give. DD-RSH-CAM has too few of those levels to be compared."]}, "run_times": {"this_property": ["Our DFT code, r²SCAN single point (5 atoms, 144 k-points): 5 s on 4 vCPUs (AMD EPYC).", "Our DFT code, HSE06 single point with band energies (5 atoms, 75 k-points, bands at 7 k-points): 27 s on 16 vCPUs (AMD EPYC).", "Our DFT code, r²SCAN single point with band energies (5 atoms, 288 k-points, bands at 4 k-points): 5 s on 4 vCPUs (AMD EPYC).", "Our DFT code, r²SCAN DFPT Γ-point phonons, permittivity and Born charges with their ground state (5 atoms, 144 k-points, further k-points of its own for the field's response): 17 s on 4 vCPUs (AMD EPYC).", "pydefect, finite-size charge corrections, 26 runs: 1 to 3 s each on 4 vCPUs, summing to 61 s.", "Its runs, timed or not, include those on the perfect crystal, and the semilocal search for the defect's structures."]}}